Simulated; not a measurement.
{"step": "a step that breaks Si109–H119 and Si110–H237 and forms Si109–Si110 and O231–H237, which the search gave in place of Si–H–Si → Si–Si + H on a nearby anion, in a cell of charge +1", "site": "one of the stack's own Si–Si bonds", "place": "1.0 Å into the Si from interface 1, Si(001) under Si₄O₅N₂", "stack": "Si₄O₅N₂ on Si(001)", "model": "The clean cell has 236 atoms and is 11.5 × 11.5 Å in the plane. It repeats 18 Å of Si and 11 Å of amorphous Si₄O₅N₂, with no vacuum. In the plane the Si has r²SCAN's lattice constant (a = 5.444 Å). The film is one small, fully bonded network of about 2.4 g/cm³, which stands in for the glass. The channel's atoms with one, two and three bonds to O or N number 4, 4 and 1 at interface 1, and 4, 5 and 3 at interface 2. The cell is one of 48 networks that were annealed by switching bonds under a model of springs, with six H atoms on chosen sorts of site. The learned potential PET-MAD relaxed the lowest, and r²SCAN chose among eight for a low energy, a clean gap, a small field in the channel and a usual density. The cell was aged until 47 anneals and pushes with PET-MAD proposed nothing that r²SCAN put 0.01 eV lower. r²SCAN then relaxed its atoms and its period. A real interface has many local structures, and this is only one.", "method": "Plane-wave PAW DFT in our DFT code, with waves that fade out about a cutoff of 510 eV and end at 561, the one k-point (¼, ¼, ¼) and 0.01 eV of Gaussian smearing. A model of springs sketched routes for this step, with its possible partners and the sides from which they meet. PET-MAD and another learned potential followed those, and proposed 6 routes. The meta-GGA r²SCAN took a single point at each one's top, and relaxed the ends of each, with all atoms free in a fixed lattice. It ran a climbing-image nudged elastic band of five inner images on 1 of them. The screened hybrid HSE06 then relaxed that route's ends and band again. The values in the double range-separated hybrid HISS are single points on HSE06's structures. A charge's periodic images are removed by this study's own solution of Komsa and Pasquarello's model for layered dielectrics. A band edge is the bulk's in the same functional, lined up by the potential in its layer. Every functional's start, top and end were solved with a search for lower electronic states. This is one step at one site of one model, and another mechanism can be lower. The energies have no vibrations, tunnelling or temperature.", "known_errors": "Against 10 measured activation energies of H₂'s reaction with dangling bonds and of the H's loss, with zero-point terms, HSE06 was 0.35 eV off on average (16% of their size). That missed our marks, but beat predicting no change between like cases. The others' mean misses were: HISS 0.36 eV (17%), r²SCAN 0.39 eV (18%). At the Si and Ge of a channel, its barriers counted from H₂ in the gas were on average 0.33 eV too low (21%), and its energies to free an H atom 0.48 eV too high (18%). Some of the measured barriers count from H₂ dissolved in the oxide, which could move that first error by 0.1 eV (6%) either way. Those are all in Si, SiGe, SiC or SiO₂, and no other material's, passivant's or step's energy was checked. In 162 cases drawn at random, a wider search from another seed found a top over 0.1 eV lower in r²SCAN for 11, by up to 1.05 eV (65% of its barrier). In 124 cases, VASP's r²SCAN barrier on the same structures differed by 0.01 eV on average (0.9%).", "notes": ["The path was begun for the named step, so a more direct one between these ends can be much lower.", "In HSE06 and r²SCAN the step between the relaxed ends differs from its name, as Si109–H119 also breaks and Si109–H237 is parted at both ends.", "In HSE06 and r²SCAN H237 starts on Si110 alone, and not midway in a bond.", "In r²SCAN another route's end, with the products placed otherwise, lies 1.40 eV under this one's, so the barrier from there is that much higher."], "conventions": "The reaction energy is the end's less the start's. Each is this route's own local minimum, with the reactants or the products side by side, and their lowest form can lie well under it. Atoms keep their numbers in the clean stack, but for added ones and the site's own H, which follow those, and z runs across the layers. Each near atom is given in one periodic image, so a bond may cross the cell's edge. An IAO charge is an atom's charge in our DFT code's intrinsic atomic orbitals. This thin cell's gap is wider than the bulk's, so it can hold a carrier on atoms that it would leave in a thick layer.", "bonds_in_HSE06": {"broken": ["Si109–H119", "Si110–H237"], "formed": ["Si109–Si110", "O231–H237"]}, "barrier_eV": {"HSE06": 1.97, "HISS": 2.21, "r²SCAN": 1.96}, "reverse_barrier_eV": {"HSE06": 0.72, "HISS": 0.85, "r²SCAN": 0.56}, "reaction_energy_eV": {"HSE06": 1.26, "HISS": 1.36, "r²SCAN": 1.4}, "agreement_of_the_functionals": {"spread_of_the_barrier": "0.25 eV, or 13% of HSE06's barrier", "all_give_the_reaction_energy_one_sign": true}, "paths": {"HSE06": {"distance_along_it_angstrom": [0.0, 0.59, 1.46, 2.16, 2.74, 3.24, 3.86], "uncorrected_energy_eV": [0.0, 0.05, 0.76, 1.95, 1.35, 1.27, 1.22], "lengths_angstrom": {"Si109–Si110": [3.73, 3.34, 2.96, 2.74, 2.6, 2.54, 2.51], "Si109–H119": [1.73, 2.16, 2.45, 2.57, 2.64, 2.64, 2.66], "Si109–H237": [2.3, 1.77, 1.71, 2.02, 2.43, 2.48, 2.53], "Si110–H237": [1.51, 1.63, 1.77, 2.15, 2.58, 2.87, 3.3], "O231–H237": [3.05, 2.95, 2.16, 1.34, 0.99, 0.98, 0.98]}}, "r²SCAN": {"distance_along_it_angstrom": [0.0, 0.65, 1.37, 2.18, 2.79, 3.32, 3.81], "uncorrected_energy_eV": [0.0, 0.06, 0.64, 1.94, 1.46, 1.4, 1.36], "lengths_angstrom": {"Si109–Si110": [3.75, 3.33, 3.0, 2.72, 2.59, 2.54, 2.52], "Si109–H119": [1.72, 2.2, 2.45, 2.61, 2.66, 2.67, 2.68], "Si109–H237": [2.34, 1.76, 1.69, 2.01, 2.43, 2.47, 2.52], "Si110–H237": [1.51, 1.64, 1.76, 2.2, 2.63, 2.98, 3.3], "O231–H237": [3.02, 2.88, 2.25, 1.33, 0.99, 0.98, 0.99]}}}, "hydrogen's_vibrations_in_r²SCAN": {"moving_atoms_with_all_others_held": ["H119", "H237"], "harmonic_modes_per_cm": {"start": [588, 623, 710, 728, 1685, 1977], "top": ["1335i", 595, 687, 890, 1100, 2087], "end": [588, 600, 697, 1084, 2071, 3189]}, "zero_point_energy_to_add_eV": {"barrier": {"H": -0.059, "D": -0.042}, "reverse_barrier": {"H": -0.178, "D": -0.126}, "reaction_energy": {"H": 0.119, "D": 0.084}}}, "rates": {"about": "Estimates as (kT/h) exp(−barrier/kT), with any zero-point term above, and with no entropy or tunnelling. They are for atoms that already lie as at that end, so the supply of a reactant isn't in them. A barrier under 0.15 eV has none, nor has a path with no top between its ends, or an end that is held or that lies over a dip. The isotope ratio is from the harmonic partition functions of the modes above. An error of 0.1 eV is a factor of 18 at 125 °C, and of 6 at 400 °C.", "forward at 125 °C": {"log10_per_second": {"HSE06": -11.3, "HISS": -14.3, "r²SCAN": -11.1}, "spread_in_decades": 3.2, "rate_over_that_with_D_for_every_moving_H": 1.8}, "forward at 400 °C": {"log10_per_second": {"HSE06": -1.2, "HISS": -3.0, "r²SCAN": -1.1}, "spread_in_decades": 1.9, "rate_over_that_with_D_for_every_moving_H": 1.6}, "reverse at 125 °C": {"log10_per_second": {"HSE06": 6.1, "HISS": 4.4, "r²SCAN": 8.1}, "spread_in_decades": 3.7, "rate_over_that_with_D_for_every_moving_H": 4.8}, "reverse at 400 °C": {"log10_per_second": {"HSE06": 9.1, "HISS": 8.1, "r²SCAN": 10.3}, "spread_in_decades": 2.2, "rate_over_that_with_D_for_every_moving_H": 2.6}}, "electrons_in_HSE06": {"gap of Si, eV": 1.13, "start": {"iao_charges": {"H237": -0.16, "Si109": 0.79, "Si110": 0.71, "O231": -0.92}}, "top": {"iao_charges": {"H237": 0.23, "Si109": 0.54, "Si110": 0.58, "O231": -0.8}, "localised orbitals over the valence edge of Si": [{"eV": 1.03, "spin": "both", "filling": 0.0, "largest_shares": {"H237": 0.13, "Si110": 0.11, "Si109": 0.1, "Si105": 0.06}}]}, "end": {"iao_charges": {"H237": 0.42, "Si109": 0.47, "Si110": 0.53, "O231": -0.74}}}, "ends_in_HSE06": {"start": [{"atom": "H237", "bonds_angstrom": {"Si110": 1.515}}, {"atom": "Si109", "bonds_angstrom": {"O222": 1.615, "H119": 1.732, "Si105": 2.357, "Si100": 2.39}, "bond_angles_degrees": [91.4, 94.5, 96.4, 112.2, 117.3, 129.1]}, {"atom": "Si110", "bonds_angstrom": {"H237": 1.515, "O224": 1.634, "Si101": 2.314, "Si102": 2.349}, "bond_angles_degrees": [103.4, 104.8, 105.9, 109.8, 116.1, 116.3]}, {"atom": "O231", "bonds_angstrom": {"Si178": 1.616, "Si176": 1.624}, "bond_angles_degrees": [131.8]}], "end": [{"atom": "H237", "bonds_angstrom": {"O231": 0.985}}, {"atom": "Si109", "bonds_angstrom": {"O222": 1.688, "Si105": 2.376, "Si100": 2.43, "Si110": 2.514}, "bond_angles_degrees": [102.6, 107.2, 108.8, 110.7, 111.7, 115.2]}, {"atom": "Si110", "bonds_angstrom": {"O224": 1.655, "Si101": 2.336, "Si102": 2.371, "Si109": 2.514}, "bond_angles_degrees": [102.9, 103.3, 105.9, 110.7, 113.5, 119.9]}, {"atom": "O231", "bonds_angstrom": {"H237": 0.985, "Si178": 1.746, "Si176": 1.748}, "bond_angles_degrees": [109.7, 118.4, 131.7]}]}, "near_atoms_in_HSE06_angstrom": {"start": {"H237": [1.16, 0.17, -0.92], "O231": [-1.0, -0.14, 1.22], "Si109": [1.16, -2.11, -1.27], "Si110": [1.12, 1.62, -1.35], "O222": [1.43, -2.0, 0.32], "O224": [0.79, 2.57, -0.06], "Si178": [-2.42, 0.43, 0.72], "Si176": [-0.12, 0.15, 2.56], "N136": [-2.83, -0.16, -0.82], "O206": [0.78, 1.54, 2.35], "O191": [0.78, -1.25, 2.7], "N131": [-2.36, 2.05, 0.18], "Si100": [-0.92, -2.03, -2.46], "Si101": [-0.73, 1.82, -2.72], "Si180": [1.36, -2.56, 1.85], "Si169": [1.24, 2.87, 1.46], "N135": [-1.35, 0.32, 3.79], "N128": [-3.63, 0.35, 1.9], "H119": [1.15, -3.84, -1.29], "Si105": [3.13, -1.84, -2.53], "Si102": [3.21, 1.94, -2.38], "O202": [-1.96, -3.08, 2.68], "Si179": [-3.09, 0.08, 3.51], "Si112": [1.18, -5.45, -1.21]}, "top, those over 0.1 Å from the start": {"H237": [0.0, 0.0, 0.0], "O231": [-0.81, -0.01, 1.07], "Si109": [1.03, -1.32, -1.12], "Si110": [1.02, 1.41, -1.27], "O224": [0.77, 2.39, 0.02], "O206": [0.87, 1.54, 2.44], "Si105": [3.01, -1.72, -2.47], "Si102": [3.14, 1.87, -2.32]}, "end, those over 0.1 Å from the start": {"H237": [-0.45, -0.77, 0.69], "Si109": [1.14, -1.22, -1.23], "Si110": [1.16, 1.29, -1.32], "O222": [1.12, -1.76, 0.37], "O224": [0.83, 2.17, 0.04], "Si176": [-0.05, 0.14, 2.74], "O206": [0.81, 1.52, 2.49], "O191": [0.76, -1.29, 2.79], "Si100": [-0.82, -1.97, -2.46], "H119": [1.19, -3.89, -1.18]}}, "run_times": ["r²SCAN relaxation in our DFT code (236 atoms): 60 s on 16 vCPUs (AMD EPYC).", "r²SCAN single point with a search for lower states in our DFT code, 4 runs (236 to 237 atoms): 81 to 126 s each on 16 vCPUs (AMD EPYC, Intel Xeon).", "sketches of the reaction's routes from a model of springs: 3 s on 2 vCPUs (AMD EPYC).", "searches for saddles and their ends with a learned potential, and not DFT (237 atoms): 6 s on one shared H100.", "r²SCAN single point in our DFT code, 6 runs (237 atoms): 28 to 68 s each on 16 vCPUs (AMD EPYC, Intel Xeon).", "r²SCAN relaxation of a reaction's end in our DFT code, 11 runs (237 atoms): 51 to 183 s each on 16 vCPUs (AMD EPYC, Intel Xeon).", "search of the reaction's routes with the learned potential PET-MAD (237 atoms): 878 s on 16 vCPUs (AMD EPYC).", "r²SCAN elastic band in our DFT code (237 atoms): 963 s on 16 vCPUs (Intel Xeon).", "HSE06 relaxation in our DFT code (236 atoms): 245 s on 16 vCPUs (AMD EPYC).", "HSE06 single point with a search for lower states in our DFT code, 4 runs (236 to 237 atoms): 27 to 29 s each on one H200.", "HSE06 relaxation of a reaction's end in our DFT code, 2 runs (237 atoms): 11 to 13 s each on one H200.", "HSE06 elastic band in our DFT code (237 atoms): 67 s on one H200.", "HISS single point with a search for lower states in our DFT code, 4 runs (236 to 237 atoms): 42 to 48 s each on one H200.", "r²SCAN displacements of hydrogen in our DFT code, 3 runs (237 atoms): 249 to 453 s each on 16 vCPUs (AMD EPYC, Intel Xeon)."]}